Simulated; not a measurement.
{"subject": "Diffusion of one Ag adatom on Cu(110)", "series": ["Adatoms on Cu(110), in which the adatom changes", "Ag adatoms on metals' fcc (110) faces, in which the substrate's metal changes"], "substrate": "The cell has Cu₈₄ and one adatom, in 10.07 × 10.68 Å at 90°, and is 23.1 Å high. It was cut from the fcc crystal (a = 3.561 Å in r²SCAN+rVV10), with close-packed rows along x, and its lowest 36 atoms are held. The clean slab was relaxed in each semilocal method, also from one random shake, which found nothing lower by over 0.02 eV. No other reconstruction was tried, whatever the real face does.", "method": {"r²SCAN+rVV10": "Plane-wave PAW in the DFT code, with a cutoff of 450 eV (the middle of a smooth one), 3 × 3 k-points centred on Γ, Gaussian smearing of 0.15 eV extrapolated to zero, and a dipole correction. Sites and saddles were run without spin, unless a test of each found a lower magnetic state. Each site and saddle is converged to 0.03 eV/Å on DFT's own forces, and each saddle's DFT curvature along its path is negative or nearly zero, unless a doubt says otherwise. Forces had an SCF tolerance of 1e-6 eV an atom, which is looser than the default. Each energy had the default, and the program's search for lower electronic states.", "PBEsol": "Converged in the same way at its own lattice constant (+0.1%), with a cutoff of 420 eV. Its points began at r²SCAN+rVV10's, and it had no search of its own for other sites or paths.", "RPBE": "Converged in the same way at its own lattice constant (+3.2%), with a cutoff of 420 eV. Its points began at r²SCAN+rVV10's, and it had no search of its own for other sites or paths.", "search": "The learned potential PET-MAD-S v1.6.0, corrected to this case's 18 r²SCAN+rVV10 points, proposed the structures. From 7 unlike places it found 1 site and traced 2 paths between sites, and 2 exchanges with one surface atom, of which DFT followed the lowest if it came within about 0.6 eV of the hops. Every energy here is DFT's, but which sites a saddle joins, and the stability of each point in other directions, rest on that corrected potential.", "left_out": "The energies have no zero-point or thermal part, and no spin–orbit coupling. The cell is neutral, and the surface has no defects but those named."}, "known_errors": ["Against 87 measured barriers on flat faces, mostly of metals, r²SCAN+rVV10's median error is 26% (0.08 eV), more often too high than too low, which misses our mark of 20%. Between cases that share an adatom or a substrate and differ by over 0.1 eV, it has the right order in 169 of 186 pairs, with a mean error of 47% of the mean difference. The measurements have errors too, and those of different laboratories sometimes differ severalfold. On the 67 that all three have, the median errors are 25% in r²SCAN+rVV10, 26% in PBEsol and 19% in RPBE.", "Against 26 measured adsorption energies of metal atoms, nearly all on metals, r²SCAN+rVV10's median error is 26% (0.53 eV; always guessing the measured median gives 15%), and it binds too strongly in 21. That misses our mark of 10%.", "A harder search from other starts, begun on another potential, was made for 24 random cases of this sort. It changed none of 31 barriers by over 0.03 eV, and 2 more had a value in only one of the searches. Rearranged structures are only met by chance, and it met one over 0.1 eV below the usual search's lowest in 1 of those cases. In one its lowest site was 1.6 eV (20%) higher.", "In 15 random cases on flat metals, two more layers with a finer k-mesh and more vacuum changed barriers by a mean of 0.01 eV (2% of their mean size) and at most 0.03 eV, and adsorption energies by a mean of 0.04 eV (1% or less of their mean size) and at most 0.14 eV. In 1 case the larger cell gave no barrier. In one more the two cells' lowest sites were unlike structures, 2.8 eV apart.", "In 11 random cases on flat metals, a wider cell changed barriers by a mean of 0.01 eV (3% of their mean size) and at most 0.07 eV, and adsorption energies by a mean of 0.04 eV (1% of their mean size) and at most 0.11 eV. In one more the two cells' lowest sites were unlike structures, 1.1 eV apart."], "meanings": "An adsorption energy is from the clean slab and the free atom, and is negative where the atom binds. A barrier for hopping is the highest saddle on the lowest route that was found from the adatom's lowest site to a copy of it, less that site's energy. A structure counts as rearranged, and not as a site, if an atom of the slab has left its place, or if the adatom lies over 2 Å below where it would touch the slab from above (by covalent radii). In an exchange the adatom takes a surface atom's place, and that atom becomes the adatom. Its barrier also counts from the lowest site.", "energies_eV": {"barrier for hopping, in the easiest direction": {"r²SCAN+rVV10": 0.281, "PBEsol": 0.297, "RPBE": 0.234}, "barrier for hopping, in any other direction": {"r²SCAN+rVV10": 1.055, "PBEsol": 1.075, "RPBE": 0.754}, "barrier for exchange with a surface atom": {"r²SCAN+rVV10": 0.437, "PBEsol": 0.446, "RPBE": 0.395}, "adsorption energy": {"r²SCAN+rVV10": -3.085, "PBEsol": -3.026, "RPBE": -2.074}}, "agreement_between_methods": ["The barrier for hopping spans 0.063 eV among these 3 methods, or 23% of their mean size.", "The adsorption energy spans 1.011 eV among these 3 methods, or 37% of their mean size.", "Of the easiest hop and exchange, the easiest hop is lower in r²SCAN+rVV10, PBEsol and RPBE.", "They agree on the sign of each energy that more than one of them gives."], "rates_per_second": {"about": "At 25, 100, 250 and 400 °C, for crossing one copy of that saddle from the site that its barrier counts from, by transition-state theory with no tunnelling or recrossing. Every method takes r²SCAN+rVV10's prefactors, which treat the adatom alone, on a held slab, as a quantum harmonic oscillator. The prefactors haven't been checked against measurements, and an error of 0.1 eV in a barrier changes a rate 49-fold at 25 °C and 5.6-fold at 400 °C.", "hopping, in the easiest direction": {"prefactor": "1.7e12, 1.7e12, 1.7e12, 1.7e12 (from vibrations of 2.0, 3.2 and 3.8 THz at the site, and 3.7 and 3.9 THz across the saddle)", "r²SCAN+rVV10": "3.0e7, 2.7e8, 3.3e9, 1.3e10", "PBEsol": "1.6e7, 1.6e8, 2.3e9, 1.0e10", "RPBE": "1.8e8, 1.2e9, 9.3e9, 3.0e10", "fastest_over_slowest": "12, 7.1, 4, 3"}, "hopping, in any other direction": {"prefactor": "2.7e12, 2.7e12, 2.7e12, 2.7e12 (from vibrations of 2.0, 3.2 and 3.8 THz at the site, and 2.2 and 4.0 THz across the saddle)", "r²SCAN+rVV10": "4.0e-6, 1.5e-2, 1.9e2, 3.4e4", "PBEsol": "1.8e-6, 8.2e-3, 1.2e2, 2.4e4", "RPBE": "4.9e-1, 1.8e2, 1.5e5, 6.1e6", "fastest_over_slowest": "2.7e5, 2.2e4, 1.2e3, 2.5e2"}, "exchange with a surface atom": {"prefactor": "1.7e12, 1.7e12, 1.7e12, 1.7e12 (assumed to be that for hopping in the easiest direction, so these rates may be tenfold off or more)", "r²SCAN+rVV10": "6.8e4, 2.1e6, 1.0e8, 8.9e8", "PBEsol": "4.8e4, 1.6e6, 8.4e7, 7.6e8", "RPBE": "3.5e5, 7.7e6, 2.6e8, 1.8e9", "fastest_over_slowest": "7.3, 4.9, 3.1, 2.4"}}, "routes_in_r²SCAN+rVV10": {"barrier for hopping, in the easiest direction": "The route runs along the close-packed rows. On the corrected potential the route has 1 move, of 2.5 Å, and advances by (-2.5, 0.0) Å.", "barrier for hopping, in any other direction": "The route runs across the close-packed rows. On the corrected potential the route has 1 move, of 3.6 Å, and advances by (0.0, 3.6) Å.", "barrier for exchange with a surface atom": "On the corrected potential the Cu atom that is pushed out ends 4.6 Å from where the adatom was, across the close-packed rows."}, "sites_and_saddles_in_r²SCAN+rVV10": {"lowest site": {"place": "a hollow of the trough", "nearest_neighbours_A": "1 Cu at 2.56, 4 Cu at 2.61", "height_over_the_clean_slab's_outermost_atom_A": 1.38, "most_displaced_atom_of_the_slab": "Cu, by 0.05 Å", "adatom's_Bader_charge_e": -0.06, "adatom's_Hirshfeld_moment_muB": 0.0, "change_in_the_work_function_eV": -0.18, "atoms_around_the_adatom_A": "Ag 0.00 0.00 0.00; Cu 0.00 0.00 -2.56; Cu -1.27 1.83 -1.36; Cu -1.27 -1.83 -1.36; Cu 1.27 1.83 -1.36; Cu 1.27 -1.83 -1.36; Cu 2.52 0.00 -2.50; Cu -2.52 0.00 -2.50"}, "saddle of the hop in the easiest direction": {"energy_over_the_lowest_site_eV": 0.281, "place": "a long bridge, in the trough", "nearest_neighbours_A": "2 Cu at 2.45, 2 Cu at 2.75", "height_over_the_clean_slab's_outermost_atom_A": 1.39, "most_displaced_atom_of_the_slab": "Cu, by 0.22 Å", "adatom's_Bader_charge_e": -0.02, "adatom's_Hirshfeld_moment_muB": 0.0, "change_in_the_work_function_eV": -0.21, "adatom's_rough_share_of_the_motion_along_the_path": 0.94, "atoms_around_the_adatom_A": "Ag 0.00 0.00 0.00; Cu 0.00 2.00 -1.42; Cu 0.00 -2.00 -1.42; Cu 1.24 0.00 -2.46; Cu -1.24 0.00 -2.46; Cu 2.49 -1.80 -1.36; Cu 2.49 1.80 -1.36; Cu -2.49 1.80 -1.36; Cu -2.49 -1.80 -1.36"}, "saddle of the hop in another direction": {"energy_over_the_lowest_site_eV": 1.055, "place": "a short bridge, on a row", "nearest_neighbours_A": "2 Cu at 2.48", "height_over_the_clean_slab's_outermost_atom_A": 2.1, "most_displaced_atom_of_the_slab": "Cu, by 0.03 Å", "adatom's_Bader_charge_e": -0.02, "adatom's_Hirshfeld_moment_muB": 0.0, "change_in_the_work_function_eV": -0.3, "adatom's_rough_share_of_the_motion_along_the_path": 0.97, "atoms_around_the_adatom_A": "Ag 0.00 0.00 0.00; Cu 1.29 0.02 -2.11; Cu -1.29 0.02 -2.11; Cu 0.00 -1.76 -3.23; Cu 0.00 1.80 -3.24; Cu 1.26 -3.54 -2.10; Cu -1.26 -3.54 -2.10; Cu 3.78 0.02 -2.10; Cu -3.78 0.02 -2.10; Cu 1.26 3.58 -2.10; Cu -1.26 3.58 -2.10"}, "saddle of the exchange": {"energy_over_the_lowest_site_eV": 0.437, "nearest_neighbours_A": "1 Cu at 2.53, 1 Cu at 2.54, 1 Cu at 2.56, 1 Cu at 2.71, 2 Cu at 2.75", "height_over_the_clean_slab's_outermost_atom_A": 0.8, "most_displaced_atom_of_the_slab": "Cu, by 1.87 Å, with its neighbours 1 Cu at 2.30, 1 Cu at 2.37, 1 Ag at 2.53, 1 Cu at 2.53, 1 Cu at 2.65 Å", "adatom's_Bader_charge_e": -0.1, "adatom's_Hirshfeld_moment_muB": 0.0, "change_in_the_work_function_eV": -0.07, "adatom's_rough_share_of_the_motion_along_the_path": 0.29, "atoms_around_the_adatom_A": "Ag 0.00 0.00 0.00; Cu -0.62 -2.45 0.10; Cu 1.25 0.90 -2.02; Cu -1.32 0.89 -2.00; Cu 2.46 -0.87 -0.76; Cu -0.03 2.63 -0.79; Cu -2.47 -0.95 -0.76; Cu -0.05 -0.89 -3.21; Cu 1.16 -2.66 -1.85; Cu -1.32 -2.71 -2.08; Cu 2.49 2.63 -0.79; Cu -2.55 2.64 -0.79; Cu 2.46 -0.92 -3.22"}, "end of the exchange": {"nearest_neighbours_A": "1 Cu at 2.59, 1 Cu at 2.60, 1 Cu at 2.61, 1 Cu at 2.62, 1 Cu at 2.63, 1 Cu at 2.67, 1 Cu at 2.72, 1 Cu at 2.75", "height_over_the_clean_slab's_outermost_atom_A": 0.33, "most_displaced_atom_of_the_slab": "Cu, by 2.66 Å, with its neighbours 1 Cu at 2.34, 1 Cu at 2.36, 1 Cu at 2.43, 1 Cu at 2.51, 1 Ag at 2.59 Å", "place": "in the place of the atom that it pushed out", "adatom's_Bader_charge_e": -0.09, "adatom's_Hirshfeld_moment_muB": 0.0, "change_in_the_work_function_eV": -0.09, "atoms_around_the_adatom_A": "Ag 0.00 0.00 0.00; Cu -1.56 -1.91 0.79; Cu 2.57 -0.05 -0.34; Cu 1.26 1.73 -1.49; Cu -2.60 0.00 -0.30; Cu -1.29 1.74 -1.50; Cu 1.26 -1.84 -1.47; Cu -1.29 -1.84 -1.53; Cu -0.01 -0.05 -2.75; Cu -0.02 3.49 -0.33; Cu -0.06 -3.61 -0.29; Cu 2.50 -0.06 -2.77; Cu -2.54 -0.05 -2.77"}}, "clean_surface": {"work_function_eV": {"r²SCAN+rVV10": 4.44, "PBEsol": 4.48, "RPBE": 4.18}, "top_layer's_d_band_centre_from_the_Fermi_level_eV": {"r²SCAN+rVV10": {"Cu": -2.43}}}, "free_atom": {"moment_muB": {"r²SCAN+rVV10": 1.0, "PBEsol": 1.0, "RPBE": 1.0}}, "run_times": ["r²SCAN+rVV10 relaxation of a bulk metal in the DFT code (1 atoms): 8 s on 8 vCPUs (AMD EPYC).", "r²SCAN+rVV10 relaxation of a clean slab (84 atoms): 425 s on 16 vCPUs (AMD EPYC).", "search for sites and paths on the learned potential PET-MAD-S v1.6.0 (85 atoms): 187 s on 8 vCPUs (Intel Xeon).", "r²SCAN+rVV10 single points that steer the search in the DFT code, 2 runs (85 atoms): 180 to 454 s each on 16 vCPUs (AMD EPYC, Intel Xeon).", "search for sites and paths on the learned potential PET-MAD-S v1.6.0, corrected to the DFT points so far, 3 runs (85 atoms): 174 to 467 s each on 8 vCPUs (AMD EPYC).", "r²SCAN+rVV10 points that settle a minimum, and its search for lower states, in the DFT code, 2 runs (85 atoms): 364 to 949 s each on 16 vCPUs (AMD EPYC, Intel Xeon).", "r²SCAN+rVV10 points that settle a saddle, and its search for lower states, in the DFT code, 4 runs (85 atoms): 628 to 2,350 s each on 16 vCPUs (AMD EPYC, Intel Xeon).", "r²SCAN+rVV10 single point of a clean slab, with the search for lower states, in the DFT code (84 atoms): 434 s on 16 vCPUs (AMD EPYC).", "r²SCAN+rVV10 states of a free atom in the DFT code (1 atoms): 28 s on 8 vCPUs (AMD EPYC).", "r²SCAN+rVV10 single points for the adatom's vibrations in the DFT code, 3 runs (85 atoms): 365 to 378 s each on 16 vCPUs (AMD EPYC 9755).", "PBEsol relaxation of a bulk metal in the DFT code (1 atoms): 7 s on 8 vCPUs (AMD EPYC).", "PBEsol relaxation of a clean slab, 2 runs (84 atoms): 30 to 245 s each on 16 vCPUs (AMD EPYC).", "PBEsol single point of a clean slab, with the search for lower states, in the DFT code (84 atoms): 241 s on 16 vCPUs (AMD EPYC).", "PBEsol states of a free atom in the DFT code (1 atoms): 9 s on 8 vCPUs (AMD EPYC).", "PBEsol points that settle a minimum, and its search for lower states, in the DFT code (85 atoms): 344 s on 16 vCPUs (AMD EPYC).", "PBEsol points that settle a saddle, and its search for lower states, in the DFT code, 3 runs (85 atoms): 461 to 892 s each on 16 vCPUs (Intel Xeon).", "RPBE relaxation of a bulk metal in the DFT code (1 atoms): 6 s on 8 vCPUs (AMD EPYC).", "RPBE relaxation of a clean slab, 2 runs (84 atoms): 29 to 254 s each on 16 vCPUs (AMD EPYC).", "RPBE single point of a clean slab, with the search for lower states, in the DFT code (84 atoms): 245 s on 16 vCPUs (AMD EPYC).", "RPBE states of a free atom in the DFT code (1 atoms): 10 s on 8 vCPUs (AMD EPYC).", "RPBE points that settle a minimum, and its search for lower states, in the DFT code (85 atoms): 360 s on 16 vCPUs (AMD EPYC).", "RPBE points that settle a saddle, and its search for lower states, in the DFT code, 3 runs (85 atoms): 423 to 522 s each on 16 vCPUs (AMD EPYC, Intel Xeon)."]}